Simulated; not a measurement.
{"step": "Zn(C2H5)2Br* → Zn(C2H5)2* + Br*", "face": "W(110)", "about": "Part of a network of reactions for the thermal atomic layer deposition of W on itself. The slab was cut from the crystal at rev-vdW-DF2's lattice (a = 3.172 Å), and is 6.7 Å thick, with its lowest 50% of atoms held. In rev-vdW-DF2's tests of this slab with Cl, CO and an adatom, a finer k-mesh than the energies' moved an energy of adsorption by up to 0.04 eV (2.1%), a wider cell (where the site was the same) by 0.010 eV (0.5%), and more held layers by 0.02 eV (0.8%), where the percentages are of those energies' mean size.", "method": "Plane-wave PAW DFT in our DFT code. rev-vdW-DF2 made the structures and vibrations, from starts that learned potentials proposed, and r²SCAN+rVV10, optB88-vdW and RPBE are single points on those structures. optB88-vdW is close kin to rev-vdW-DF2, so their agreement shows little, and RPBE has no dispersion, so it binds large fragments too weakly. A star marks what is adsorbed. Each fragment is alone in its cell on a clean face, where a film that grows is crowded and rough. Energies are electronic, with no zero-point energy unless they say so. The slab is W64, with its lowest 32 atoms held, in a cell of 1.14 nm² by 25 Å, with a dipole correction. Its k-mesh is 3×3 for structures and 3×3 for energies, which are extrapolated from a Gaussian smearing of 0.2 eV. Each energy had a search for lower electronic states. rev-vdW-DF2's also tested for a magnet, and the other methods have spin only where it found one. Wavenumbers are with the slab held still, so by the reduced mass the stretch of a bond to one of its atoms is too low, by up to about half where that atom is much the lighter. Reactants and products are each at their lowest found, and apart, from runs that aren't among those timed here. For a metal complex that any cycle doses, a whole silane, H2, O2, O3 and N2O, that is only among the forms in which it lands from the gas. Atoms count as bonded within 1.22 times the sum of their covalent radii plus 0.1 Å, and hollows of different stacking aren't told apart.", "search": "The learned potential PET-MAD began 18 scans and 40 guesses with the bonds half made, and refined the lowest, which it also tried at 24 other places. Another learned potential climbed from 32 copies of the lowest tops. DFT tried 3 of the lowest paths, and a lower one may exist. Moves between sites and conformers are taken to be faster than the step. One calculator jumped between all these structures, which is the likely cause of any warning on its trajectory's energy.", "known_errors": ["Against 15 barriers of small molecules on Ru, Rh, Ir and NiAl, derived from measurements (three are those of functionals that match molecular beams, one of them RPBE), the mean absolute error was 0.41 eV (46% of the mean size) in rev-vdW-DF2, 0.50 (55%) in r²SCAN+rVV10, 0.35 (39%) in optB88-vdW and 0.16 (18%) in RPBE. On average rev-vdW-DF2 put the 7 from the gas 0.56 eV (77%) too low, the 5 splittings on the surface 0.29 eV (31%) too low and the 3 recombinations 0.28 eV (22%) too high. In rev-vdW-DF2, 29 differences between them of over 0.2 eV (0.87 on average) were 58% off, and 86% had the right sign. So rev-vdW-DF2 missed our pass mark (0.2 eV and 25%, with differences under 50% off and 85% right in sign). RPBE met it. Trends between faces are barely tested. No measured case had a halogen, a precursor or a large ligand, or was on Mo or a silicide.", "In all 26 whole reactions that were checked against tabulated enthalpies (of metal halides, carbonyls and RuO₄), all four methods put the way from the gaseous precursor to the film too far uphill, by a mean 1.6 to 1.9 eV a molecule (47% to 57% of the mean size). Their spread doesn't show this error, and how it's shared among the steps is unknown.", "A random 162 steps were searched again on PET-MAD alone, about three times as hard and from another seed. In rev-vdW-DF2 its top was over 0.1 eV lower (about 14% of a typical barrier) in 24, and that much higher in 11. Only 10 of the lower ones were converged saddles that lead to the products, and those were at most 0.5 eV lower.", "As a test of the program alone, VASP made r²SCAN+rVV10 single points on the same structures for 1099 steps of smaller fragments without spin. Its barriers differed from our DFT code's by a mean 0.004 eV (0.6% of their mean size), and by at most 0.03."], "outcome": "On the lowest proposed path DFT couldn't converge this step's saddle, so the barrier is only an estimate, which may be too high or too low. The top is no stationary point: DFT relaxed it with its reacting coordinates held where PET-MAD's path was highest, and with springs on any other bond within the adsorbate that was about to part. Its distances from the slab were held too, as a first relaxation slid away from that point or was otherwise unsound. ", "in_rev-vdW-DF2": {"apart": {"Zn(C2H5)2*": "Zn to 4 W; C to 1 W", "Br*": "Br to 3 W"}, "at_the_top": {"bonds_to_the_slab_Å": {"C3–W(s)": [2.6], "H4–W(s)": [2.11], "C10–W(s)": [2.47]}, "own_bonds_Å": {"Zn1–Br2": 2.26, "Zn1–C3": 1.98, "C3–C6": 1.51, "Zn1–C10": 2.32, "C10–C13": 1.51}, "bader_charge_e": -0.46, "bader_charges_e": {"Zn1": 0.85, "Br2": -0.51, "C3": -0.38, "C6": 0.03, "C10": -0.35, "C13": 0.02}, "work_function_eV": {"clean": 5.02, "with_it": 5.39}, "d_band_centre_of_the_bonded_atoms_when_clean_eV": 0.0, "largest_move_of_a_slab_atom_Å": 0.14, "wavenumbers_cm-1": "7i 12 42 56 58 65 78 98 129 139 163 178 196 210 232 290 338 517 588 708 767 823 843 886 996 1009 1021 1037 1143 1168 1345 1348 1372 1383 1390 1400 1420 1441 2544 2680 2799 2816 2841 2919 2950 2952 2979 3004", "structure_Å": "Zn1 0.00 0.00 4.04; Br2 0.36 -0.07 6.27; C3 -1.45 0.06 2.68; H4 -1.05 -0.78 2.03; H5 -1.29 1.07 2.25; C6 -2.86 -0.20 3.16; H7 -3.10 0.39 4.06; H8 -3.02 -1.26 3.40; H9 -3.64 0.08 2.41; C10 1.81 -0.02 2.59; H11 1.35 -1.00 2.82; H12 1.18 0.89 2.69; C13 3.22 0.17 3.09; H14 3.93 -0.51 2.57; H15 3.34 -0.03 4.17; H16 3.57 1.20 2.91; W(s) -1.24 0.02 0.09; W(s) 1.51 0.04 0.14"}}, "notes": ["Zn(C2H5)2Br* has no energy, as it relaxed to Zn(C2H5)* + C2H5* + Br*."], "run_times": ["a search for a fragment's poses with the learned potential PET-MAD (80 atoms): 1,166 s on 16 vCPUs (Intel Xeon).", "a search for a step's saddles with the learned potential PET-MAD (80 atoms): 2,007 s on 16 vCPUs (AMD EPYC).", "rev-vdW-DF2 search for a saddle and its ends in our DFT code, with the learned potential PET-MAD choosing the steps, 2 runs (80 atoms): 7,856 to 11,179 s each on 16 vCPUs (AMD EPYC, Intel Xeon).", "rev-vdW-DF2 relaxation of a slab in our DFT code (64 atoms): 78 s on 16 vCPUs (Intel Xeon).", "rev-vdW-DF2 single point on a slab in our DFT code, with a search for lower electronic states, 3 runs (64 to 80 atoms): 122 to 529 s each on 16 vCPUs (AMD EPYC, Intel Xeon).", "r²SCAN+rVV10 single point on a slab in our DFT code, with a search for lower electronic states, 2 runs (64 to 80 atoms): 151 to 200 s each on 16 vCPUs (AMD EPYC).", "optB88-vdW single point on a slab in our DFT code, with a search for lower electronic states, 2 runs (64 to 80 atoms): 45 to 87 s each on 16 vCPUs (AMD EPYC, Intel Xeon).", "RPBE single point on a slab in our DFT code, with a search for lower electronic states, 2 runs (64 to 80 atoms): 29 to 68 s each on 16 vCPUs (AMD EPYC).", "searches for saddles and their ends with a learned potential, and not DFT (80 atoms): 40 s on one shared H100.", "rev-vdW-DF2 relaxation of a held top in our DFT code, with the learned potential PET-MAD choosing the steps (80 atoms): 468 s on 16 vCPUs (Intel Xeon).", "rev-vdW-DF2 force constants of an adsorbate by finite differences in our DFT code, 3 runs (80 atoms): 873 to 1,576 s each on 16 vCPUs (AMD EPYC, Intel Xeon)."]}